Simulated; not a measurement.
{"formula": "Eu2GeO5", "space_group": "C2/c", "property": "orbital make-up of the electronic states", "method": {"name": "r²SCAN, with Löwdin's projections of the states", "program": "our DFT code", "known_error": "In our tests on 61 crystals, our DFT code and VASP agreed within 0.05 eV on a centre and 1 point on a share nine times in ten, but another choice of orbitals often changes a share by 10 to 60% of itself, and typically moves a centre by 0.1 eV, or by 0.3 for an early metal's d and 0.7 for a metal's p."}, "notes": ["Our DFT code projects the states on free atoms' orbitals, made orthogonal by Löwdin's method, and our own script averages over energy, so counts and shares are approximate.", "A shell's centre is the mean energy of the middle 80% of its filled states, over all its element's atoms, and its marks are the means around their 10% and 90% points. Its count includes its share of the bonds, so a formally empty shell has one too.", "What a shell has below the lowest energy that is counted, as in the 2s bands of N, O and F, is left out, so its count can be short.", "Energies are from the valence-band top, and states are counted down to −12 eV, or −17 for Ge 4s. A shell may have gaps between its marks, so its centre is a mean and needn't be a level. Weight in a distant band can pull a mark far out, and the centre too.", "The shares of the highest filled and the lowest empty state are means over any states that are degenerate with them. Those within 0.3 eV can differ, since a flatter band nearby can outweigh that state.", "The rest of the states lies in shells that aren't named, such as most elements' outer s, or in no orbital, as between the atoms. Most metals' empty p shells aren't projected on, so their neighbours' counts and shares take in part of that weight.", "The d shell of Eu is wide enough to take in part of the neighbours' states, so its weight in the filled states can be too high.", "These states are calculated without spin–orbit coupling, which would split Eu 4f.", "The remaining notes are on the crystal's structure and ground state.", "r²SCAN puts Eu's filled 4f levels too high, which narrows the gap of a compound of divalent Eu or closes it, and its volume can be 5% too small. It also binds trivalent Eu too weakly, by about 0.6 eV for each Eu atom beyond its usual error, in our test against measurement.", "Beside the open 4f shell of trivalent Ce, Eu or Yb, the gap in r²SCAN usually opens at the 4f levels, and was 4 to 8 times too narrow in our tests on five oxides.", "r²SCAN can choose the wrong magnetic order, or give one to a crystal that really has none."], "caution": "The crystal's structure or ground state is in some doubt; see the notes after the results.", "structure": {"cell": {"a": 15.013, "b": 6.979, "c": 10.739, "beta": 121.86}, "sites": [["Eu", "8f", 0.0362, 0.244, 0.4666], ["Eu", "8f", 0.1401, 0.1219, 0.8363], ["Ge", "8f", 0.1826, 0.4104, 0.3091], ["O", "8f", 0.0152, 0.0942, 0.8944], ["O", "8f", 0.0848, 0.5002, 0.1382], ["O", "8f", 0.1172, 0.2088, 0.3231], ["O", "8f", 0.199, 0.148, 0.6743], ["O", "8f", 0.2021, 0.4256, 0.9443]], "relaxed_in": "r²SCAN", "starting_structure": "a guess, made by putting other elements into another crystal's structure, and relaxing or resizing it with learned potentials"}, "values": {"filled_shells": {"Eu 5d": {"electrons_per_atom": 1.1, "centre_eV": -2.78, "lower_mark_eV": -4.7, "upper_mark_eV": -1.4}, "Eu 4f": {"electrons_per_atom": 6.2, "centre_eV": -0.98, "lower_mark_eV": -1.9, "upper_mark_eV": -0.3}, "Ge 4s": {"electrons_per_atom": 0.5, "centre_eV": -6.93, "lower_mark_eV": -8.5, "upper_mark_eV": -6.4}, "Ge 4p": {"electrons_per_atom": 1.0, "centre_eV": -4.18, "lower_mark_eV": -4.6, "upper_mark_eV": -2.9}, "O 2p": {"electrons_per_atom": 4.9, "centre_eV": -2.35, "lower_mark_eV": -4.7, "upper_mark_eV": -1.0}}, "shares_within_0.3_eV_of_the_valence_band_top_percent": {"Eu 4f": 70, "O 2p": 27, "Eu 5d": 1, "the rest": 2}, "shares_within_0.3_eV_of_the_conduction_band_bottom_percent": {"Eu 4f": 86, "O 2p": 11, "Eu 5d": 1, "the rest": 1}, "shares_of_the_highest_filled_state_percent": {"Eu 4f": 65, "O 2p": 31, "Eu 5d": 2, "the rest": 2}, "shares_of_the_lowest_empty_state_percent": {"Eu 4f": 93, "O 2p": 5, "Eu 5d": 1, "the rest": 1}}, "ground_state": {"method": "r²SCAN", "program": "our DFT code", "energy_above_hull_meV_per_atom": 24, "magnetic_order": "antiferromagnetic"}, "notes_on_the_results": {"notes": ["The remaining notes are on the crystal's structure and ground state.", "The crystal lies 24 meV per atom above another structure of this formula, one built by analogy with a form of Y₂GeO₅, in space group Pnma.", "Another structure of this formula, one from the Materials Project in space group P2_1/c, lies 21 meV per atom below the crystal.", "Its Eu has a moment of about 6 μB, which marks it as trivalent, or nearly so. The real trivalent ion has no moment in its ground state, since its orbital moment, which is left out here, cancels its spin. r²SCAN also puts its one empty majority-spin 4f level at or just above the Fermi level, which closes any real gap or makes it far too narrow.", "In its magnetic order, a distortion strains the crystal by up to 0.5% and shifts atoms by up to 0.05 Å, which is averaged out in the structure that is given."]}, "run_times": {"this_property": ["Our DFT code, r²SCAN single point with density of states, with its SCF unconverged (64 atoms, 48 k-points, 240-point k-mesh for the density of states, spin-polarised): 18 min on 16 vCPUs (AMD EPYC).", "Our DFT code, r²SCAN single point with density of states (64 atoms, 48 k-points, 240-point k-mesh for the density of states, spin-polarised): 1.9 h on 32 vCPUs (Intel Xeon).", "Together these used 67 vCPU-hours."]}}